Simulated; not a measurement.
{"formula": "Li3CuO2F2", "space_group": "Cmmm", "property": "refractive index and optical absorption", "method": {"name": "r²SCAN by independent particles, moved to HSE06's gap, without excitons, local fields, phonons or spin–orbit coupling", "program": "dft"}, "notes": ["The onsets share the error of HSE06's gap. In our one test on a compound with trivalent Cu, Ag or Au, the mixed-valent AgO, HSE06's gap was a few tenths of an eV narrower than the measured one, though it often overstates other metals' gaps between d levels.", "Coordinates of k are in the reciprocal axes of the conventional cell.", "The remaining notes are on the crystal's structure and ground state.", "In our tests on oxides and fluorides of Cu or Ag that is beyond divalent, the gap in r²SCAN was typically 45 to 65% narrower than HSE06's, which may itself be too wide."], "caution": "Some of these results are doubtful; see the notes after them.", "structure": {"cell": {"a": 5.614, "b": 8.971, "c": 2.73}, "sites": [["Li", "2a", 0, 0, 0], ["Li", "4f", 0.25, 0.25, 0.5], ["Cu", "2b", 0.5, 0, 0], ["O", "4h", 0.2824, 0, 0.5], ["F", "4i", 0, 0.223, 0]], "relaxed_in": "r²SCAN", "starting_structure": "a calculated one, made by putting other elements into a structure from the Materials Project or the Crystallography Open Database and relaxing it with the learned potential PET-OMat"}, "values": {"refractive_index_at_long_wavelengths": 1.87, "electronic_permittivity": 3.48, "refractive_index_at_589_nm": 1.94, "refractive_index_at_589_nm_by_polarisation": {"along a": 1.98, "along b": 1.56, "along c": 2.23}, "birefringence_at_long_wavelengths": 0.568, "birefringence_at_589_nm": 0.671, "abbe_number": 15, "onset_of_direct_absorption_at_1_per_μm_eV": 3.65, "onset_above_band_gap_eV": 0.68, "onset_of_direct_absorption_at_10_per_μm_eV": 4.49, "direct_absorption_at_589_nm_per_μm": 0, "efficiency_of_an_ideal_solar_cell_0.5_μm_thick_by_direct_absorption_percent": 0.7}, "ground_state": {"method": "r²SCAN", "program": "dft", "energy_above_hull_meV_per_atom": 36, "magnetic_order": "none"}, "notes_on_the_results": {"notes": ["The shift to HSE06's gap, of 1.88 eV, is probably set by d or f levels. It would then be false for the other transitions, and this spectrum far from the real one.", "Every transition is moved up by 1.88 eV, which makes the least direct gap 3.26 eV, as in HSE06. The band gap in HSE06 is 2.98 eV, and without phonons nothing is absorbed between the two.", "The transition across r²SCAN's least direct gap, at a point near k = (0.53, 0.03, 0.5), is forbidden or nearly so: its Kane energy 2|p|²/m is under 0.01 eV. The first transition at that point whose mean Kane energy is 1 eV or more lies 3.05 eV higher.", "Direct absorption that is under 1 per μm, but can still matter in a thick piece, begins at the least direct gap of 3.26 eV.", "Some polarisation reaches 1 per μm at 3.63 eV, and at 3.98 eV all of them do, a spread of 0.36 eV. By axis, it is first reached at 3.77 eV along a, 3.63 eV along b and 3.98 eV along c. In between, the strongest absorption falls back to 1.9 per μm, at 3.83 eV.", "Up to 10 eV, the mean ε₂, smoothed by 0.1 eV, has peaks of 7.6 at 5.0 eV, 1.9 at 6.9 eV and 1.3 at 8.5 eV.", "Sunlight (AM1.5G) offers 2.0 mA/cm² above the band gap of 2.98 eV, of which a film 500 nm thick on a mirror, with no reflection at its front, absorbs 0.3 by direct transitions. With only the radiative loss of a perfect absorber with that gap, a film's efficiency would be 0.7%. That is as uncertain as the absorption near the edge.", "The shift exceeds the gap that it corrects, so the strength of the absorption near the edge is uncertain.", "If this gap lies between the filled and the empty d levels of Cu, HSE06 may overstate it, since in pyrite it sets such levels over 1 eV farther apart than GW does (Zhang and Jiang, 2021, Front. Chem. 9, 747972). The onsets would then be too high, and the index too low.", "In hindsight, the test on AgO probably shows no error of HSE06's."], "on_the_method": {"known_error": "In our test on pyrite, in which so large a shift was set by d levels, this method put the edge of absorption over 1 eV too high."}}, "run_times": {"this_property": ["HSE06 single point with band energies (8 atoms, 250 k-points, bands at 7 k-points): 19 s on 16 vCPUs (Intel Xeon).", "r²SCAN single point with independent-particle optics (8 atoms, 250 k-points, 46 bands, k·p interpolation between the k-points): 32 s on 4 vCPUs (Intel Xeon).", "r²SCAN single point with independent-particle optics (8 atoms, 250 k-points, 1 k-point for the optics, 11 empty bands): 11 s on 4 vCPUs (Intel Xeon).", "Together these used 7.9 vCPU-minutes."]}}